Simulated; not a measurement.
{"formula": "MoFeIr2", "space_group": "I4/mmm", "property": "optical response and colour of a metal", "method": {"name": "r²SCAN", "program": "dft", "known_error": "In our tests on 21 metals, its reflectance near 633 nm missed the measured one by 4 percentage points in the median, but by 19 to 28 in copper, TiN and AuAl₂, and in an earlier test by 38 in VN."}, "notes": ["The spectrum is that of independent particles, without local fields or spin–orbit coupling. The free electrons' damping isn't calculated, but taken as 0.1 eV. The transitions between bands are smeared by 0.1 eV, and their lifetimes, which would smooth peaks and dips, are left out.", "A reflectance is a flat surface's at normal incidence, and the colour is that of its mirror reflection in daylight. They and ε are means over polarisations. The film is free-standing and has that mean ε, and the sunlight is AM1.5G. The sphere is far smaller than the wavelength, and a value for a range is a mean over photon energy.", "These are the figures of the magnetic order that is given, and can change much with that order. The plasma energy and colour can be far off if the moments are false.", "The lowest plasmon is taken as the first energy at which ε₁ rises through zero with an ε₂ under 2, or under 5 if that zero is sharp.", "The remaining notes are on the crystal's structure and ground state.", "r²SCAN puts the magnetic metals Cr, Fe and Co too low in energy beside many of their compounds, so one that has been made can seem unstable, most of all where that element is among its competing phases.", "r²SCAN can give a metal moments that are too large, or that the real one lacks, and can choose the wrong order."], "structure": {"cell": {"a": 3.868, "c": 7.5}, "sites": [["Mo", "2a", 0, 0, 0], ["Fe", "2b", 0, 0, 0.5], ["Ir", "4d", 0, 0.5, 0.25]], "relaxed_in": "r²SCAN", "starting_structure": "a calculated one from the Alexandria database"}, "values": {"unscreened_plasma_energy_of_free_electrons_eV": 6.04, "least_unscreened_plasma_energy_over_polarisations_eV": 5.88, "polarisation_of_plasmon_and_onset": "none, as they are those of the mean ε", "lowest_plasmon_eV": null, "interband_onset_eV": null, "reflectance_percent": {"450 nm": 63, "550 nm": 60, "633 nm": 60, "650 nm": 60}, "permittivity_at_633_nm": {"ε1": 9.5, "ε2": 36}, "interband_ε2": {"0.5 eV": 42, "0.75 eV": 33, "1 eV": 36, "1.25 eV": 38, "1.5 eV": 33, "2 eV": 36, "3 eV": 33, "5 eV": 9.9}, "colour_CIELAB": {"L*": 82, "a*": 1, "b*": -2, "C*": 2}, "sunlight_absorbed_by_an_opaque_piece_percent": 37, "daylight_through_a_10_nm_film_percent": 11, "width_of_hyperbolic_range_eV": 0.0, "absorption_of_a_small_sphere_in_water_um2_per_um3": {"400 to 700 nm": 7.1, "700 to 1350 nm": 3.7}, "mean_interband_ε2_from_800_to_2500_nm": 35}, "ground_state": {"method": "r²SCAN", "program": "dft", "energy_above_hull_meV_per_atom": 57, "magnetic_order": "ferromagnetic"}, "notes_on_the_results": {"notes": ["The free electrons' plasma energy is 6.04 eV (6.1 across c and 5.9 along c). The mean ε₁ first rises through zero at 1.06 eV, but with an ε₂ of 39 that is too damped to count as a plasmon. The mean ε has no plasmon up to 24 eV.", "The mean ε₂ of the transitions between bands is already over 1 at 0.3 eV, the lowest energy that is looked at, so no onset is given.", "At 633 nm, depending on the polarisation, it reflects 60% across c and 58% along c, a contrast of 2 points.", "The absorption of a small sphere of it in water has no strong, clear peak between 0.5 and 5 eV, but rises to 46 μm² per μm³ by 5 eV. The sphere's plasmon needs ε₁ near −3.5 and a small ε₂.", "From 2.71 eV to 3.09 eV, ε₁ is negative for one polarisation and positive for another, and that is the widest of several such stretches. But to count as hyperbolic it has to be larger in size than ε₂ in both, and no such range is 0.05 eV wide. Within that stretch it comes nearest at 2.82 eV, where ε is −4.3 + 37i across c and 4.3 + 35i along c."]}, "run_times": {"this_property": ["r²SCAN single point with independent-particle optics (4 atoms, 3,888 k-points, 972-point k-mesh for the optics, 73 bands, k·p interpolation between the k-points, spin-polarised): 75 s on 4 vCPUs (AMD EPYC)."]}}